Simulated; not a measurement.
{"formula": "Cs3Sb2I9", "space_group": "P-3m1", "property": "an insulator's band gap by Slater's half-occupation idea, a semilocal stand-in for GW", "method": {"name": "the DFT-1/2 method, starting from the crystal as relaxed in r²SCAN+rVV10", "program": "VASP 6.6.1; Quantum ESPRESSO 7.5 for the free atoms' tabulated potentials", "run_in": "PBEsol-1/2", "in_general": "Ferreira, Marques and Teles's method (2008) adds to PBEsol the change in an atom's potential on losing half an electron, cut off to give the widest gap. It is self-consistent, without spin–orbit coupling. Against Tran and Blaha's measured gaps (2017), ours average 0.3 eV too wide for 32 semiconductors (at worst 1.0), and too narrow for five wide-gap oxides (0.5), seven wide-gap halides (1.0), and copper(I) oxide and halides (0.9). Quantum ESPRESSO's atomic code gives that change in the potential, and VASP the levels. Our own scripts trim the change, add it to the PAW data, choose the shells and radii, and find the band edges.", "caveats": ["Its base functional and its rule for d shells were kept here partly because the alternatives overshot measured gaps further, and this crystal may have been among those compared."]}, "values": {"band_gap_in_PBEsol-1/2_in_eV": 2.26, "excess_of_the_least_direct_gap_over_the_band_gap_in_PBEsol-1/2_in_eV": 0}, "structure": {"cell": {"a": 8.39, "c": 10.364}, "sites": [["Cs", "1a", 0, 0, 0], ["Cs", "2d", "1/3", "2/3", 0.3294], ["Sb", "2d", "1/3", "2/3", 0.8105], ["I", "3e", 0.5, 0, 0], ["I", "6i", 0.1656, 0.8344, 0.6614]], "relaxed_in": "r²SCAN+rVV10", "starting_structure": "a measured one from the Crystallography Open Database"}, "notes_on_the_results": {"notes": ["Band gap in PBEsol-1/2, by VASP, on the structure that r²SCAN+rVV10 gave: 2.26 eV, direct, at Γ.", "In plain PBEsol, the valence top's projection on the atoms' orbitals is 72% I p and 28% Sb s. Half an electron was taken from each of I 5p and Sb 5s.", "The radii were scanned on a coarser k-mesh, where plain PBEsol gives a gap of 1.33 eV. With I 5p's potential cut off at 1.71, 2.00 and 2.34 Å, the gap is 2.15, 2.26 and 2.12 eV, against 1.43 without it, so 1.98 Å was taken, at the peak of a curve through those. With Sb 5s's potential cut off at 0.78, 0.91 and 1.06 Å, the gap is 2.25, 2.26 and 2.25 eV, against 2.15 without it, so 0.91 Å was taken.", "With the correction, the projection is 71% I p and 28% Sb s at the valence top, and 63% Sb p and 20% I p at the conduction bottom.", "Band gap in r²SCAN+rVV10 itself, by our DFT code in the ground state: 1.53 eV, indirect, from a point near k = (0.13, 0.07, 0) to Γ. Here k is in the reciprocal axes of the conventional cell."]}, "run_times": {"this_calculation": ["VASP, PBEsol-1/2 ground state and band-edge search, with the coarser runs that choose the correction (14 atoms, 18 k-points): 13 min on 16 vCPUs (AMD EPYC)."]}}